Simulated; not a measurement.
{"formula": "MgGa2SiN4", "space_group": "I-42m", "property": "point defect", "of": {"defect": "C on N's site"}, "method": {"name": "DD-RSH-CAM supercell at one k-point, with the atoms held where r²SCAN left them after a search in PBEsol, and corrected for its size", "program": "VASP 6.6.1, with our DFT code for the band gap and the permittivities, and pydefect 0.10.1 for the correction", "known_error": "Four deep acceptors' levels were 0.4 to 1.2 eV deeper than measured."}, "notes": ["Charges from +3 to −1 were calculated, in a supercell of 80 atoms whose images lie 9.6 Å apart. There, at one mean-value k-point, away from Γ, VASP relaxed 16 defect structures with PBEsol, and then, with r²SCAN, the best at each charge that the defect held. A relaxation stops, often at its first step in the second functional, once it is predicted to gain under 4 meV more in the first or 8 meV in the second, and that gain is counted. One that runs out of steps may have up to 50 meV left. The size correction (after Kumagai and Oba) uses a static permittivity of 8.8 to 9.5 by axis.", "Only the nearest neighbours are listed, so longer bonds may be left out.", "The remaining notes are on the crystal's structure and ground state.", "The gap in r²SCAN is typically 20 to 30% too narrow, by our tests."], "caution": "Some of these results are doubtful; see the notes after them.", "structure": {"cell": {"a": 4.538, "c": 8.505}, "sites": [["Mg", "2a", 0, 0, 0], ["Ga", "4d", 0, 0.5, 0.25], ["Si", "2b", 0, 0, 0.5], ["N", "8i", 0.2211, 0.2211, 0.3793]], "relaxed_in": "r²SCAN", "starting_structure": "a calculated one from the Alexandria database"}, "values": {"host_band_gap_eV": 4.83, "stable_charges": [3, 2, 1, 0, -1], "transition_levels": [{"charges": "+3/+2", "above_valence_band_eV": 0.18, "below_conduction_band_eV": 4.64}, {"charges": "+2/+1", "above_valence_band_eV": 0.78, "below_conduction_band_eV": 4.05}, {"charges": "+1/0", "above_valence_band_eV": 0.99, "below_conduction_band_eV": 3.84}, {"charges": "0/-1", "above_valence_band_eV": 2.5, "below_conduction_band_eV": 2.32}]}, "ground_state": {"method": "r²SCAN", "program": "our DFT code", "energy_above_hull_meV_per_atom": 29, "magnetic_order": "none"}, "notes_on_the_results": {"notes": ["VASP then ran DD-RSH-CAM on five of the defect's structures and on the perfect cell, with the atoms held. Those are the states that were stable in r²SCAN or might become so, and the hybrid hasn't tested any other charge. The valence-band top is the perfect cell's highest level, moved by r²SCAN's step from its k-point to the true top, and the gap of 4.8 eV is DD-RSH-CAM's by our DFT code. DD-RSH-CAM's share of exact exchange falls from 100% at short range to 21% at long range, which is the inverse of the crystal's electronic permittivity, and is half way between at 0.3 Å.", "As the Fermi level rises through the gap, the defect's charge goes from +3 to +2, then +1, then 0, then −1. (+3/+2) lies 0.18 eV above the valence-band top and 4.64 eV below the conduction-band bottom. (+2/+1) lies 0.78 eV above the valence-band top and 4.05 eV below the conduction-band bottom. (+1/0) lies 0.99 eV above the valence-band top and 3.84 eV below the conduction-band bottom. (0/−1) lies 2.50 eV above the valence-band top and 2.32 eV below the conduction-band bottom.", "Counting from the valence-band top, the study from r²SCAN's energies, in HSE06's gap of 4.2 eV, has (+2/+1) at 0.30 eV; (+1/0) at 0.42 eV; (0/−1) at 2.06 eV. That puts (+2/+1) 3.89 eV, (+1/0) 3.77 eV and (0/−1) 2.13 eV below HSE06's conduction-band bottom.", "At a charge of −1, it has 1 Si at 1.78 Å, 2 Ga at 1.92 Å and 1 Mg at 2.08 Å, where N had 1 Si at 1.75 Å, 2 Ga at 1.95 Å and 1 Mg at 2.06 Å. At a charge of 0, with one unpaired electron and 59% of the atoms' spin on one C, it has 1 Si at 1.81 Å, 2 Ga at 1.97 Å and 1 Mg at 2.20 Å, where N had 1 Si at 1.75 Å, 2 Ga at 1.95 Å and 1 Mg at 2.06 Å. At a charge of +1, it has 1 Si at 1.79 Å, 1 N at 1.80 Å and 2 Ga at 2.00 Å, where N had 1 Si at 1.75 Å, 2 Ga at 1.95 Å and 1 Mg at 2.06 Å (of which 1 Mg is now 2.58 Å away), and lies 0.6 Å off the site. At a charge of +2, with one unpaired electron and 38% of the atoms' spin on one C, it has 1 N at 1.53 Å, 1 Si at 1.81 Å and 2 Ga at 2.10 Å, where N had 1 Si at 1.75 Å, 2 Ga at 1.95 Å and 1 Mg at 2.06 Å (of which 1 Mg is now 2.76 Å away), and lies 0.7 Å off the site, and one N atom has moved 0.7 Å towards the defect's site. At a charge of +3, it has 1 N at 1.39 Å and 1 Si at 1.82 Å, where N had 1 Si at 1.75 Å, 2 Ga at 1.95 Å and 1 Mg at 2.06 Å (of which 1 Mg is now 2.87 Å away and 2 Ga are now 2.18 to 2.23 Å away), and lies 0.7 Å off the site, and one N atom has moved 0.8 Å towards the defect's site.", "At a charge of +3, DD-RSH-CAM leaves a force of 1.6 eV/Å, net of any in the perfect cell, on an atom, so that state might gain up to some tenths of an eV by relaxing.", "That near the valence-band top, and at so high a charge, (+3/+2) may not lie in the gap at all, given the error of the correction for the cell's size.", "The charge +1 is stable by only 0.10 eV, which is within this method's error, so it may not be stable at all."]}, "run_times": {"this_property": ["Our DFT code, r²SCAN DFPT permittivity and Born charges with their ground state (8 atoms, 5×5×5 k-mesh, further k-points of its own for the field's response): 12 s on 4 vCPUs (AMD EPYC).", "Our DFT code, RPA@r²SCAN dielectric matrix at one q-point with its ground state (8 atoms, 9 k-points, 786 empty bands, 150 eV screening cutoff): 14 s on 4 vCPUs (AMD EPYC).", "Our DFT code, DD-RSH-CAM single point (8 atoms, 75 k-points): 11 s on 16 vCPUs (Intel Xeon).", "Our DFT code, DD-RSH-CAM's screened stand-in single point with band energies (8 atoms, 75 k-points, bands at 3 k-points): 48 s on 16 vCPUs (Intel Xeon).", "Our DFT code, r²SCAN single point (8 atoms, 5×5×5 k-mesh): 7 s on 4 vCPUs (AMD EPYC).", "Our DFT code, HSE06 single point with band energies (8 atoms, 75 k-points, bands at 3 k-points): 24 s on 16 vCPUs (AMD EPYC).", "Our DFT code, r²SCAN single point with band energies (8 atoms, 245 k-points, bands at 4 k-points): 8 s on 4 vCPUs (AMD EPYC).", "Our DFT code, r²SCAN DFPT Γ-point phonons, permittivity and Born charges with their ground state (8 atoms, 5×5×5 k-mesh, further k-points of its own for the field's response): 4 s on one H100 GPU.", "pydefect, finite-size charge corrections, 22 runs: 2 to 3 s each on 4 vCPUs, summing to 48 s.", "Its runs, timed or not, include those on the perfect crystal, and the semilocal search for the defect's structures."]}}